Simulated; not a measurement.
{"series": "On CoF₂(110), one Co atom takes one hfac after another", "what_changes": "their number", "about": "These values are gathered from the members' own records, and the series may have further members that aren't given here. A pair of members is compared in the methods that have both. The methods disagree on it if two put it in opposite orders, each by more than any stated margin, and it's otherwise too close to tell if one is within that margin. Signs are counted likewise. A percentage is null where the mean size is within the margin. Agreement between methods doesn't show that they're right.", "quantities": [{"quantity": "the energy to take up the last ligand from its acid, in eV", "methods_and_checks": ["A model of a step in thermal atomic layer etching. Materials and reagents are varied systematically, so this pair needn't be a known or workable etch. Each value is the energy of its equation's right side less the left, so a large positive one is a very unfavourable step. What isn't in square brackets is a gas. Each gas is the one written molecule, though some would condense or form dimers, as those of Al and Ga do strongly. Plane-wave PAW DFT, with no zero-point terms. Learned potentials proposed the structures, r²SCAN+rVV10 converged them, and any other method is a single point on those. RPBE has no dispersion term, so can put a state that dispersion binds, as it does a large adsorbed molecule, far too high. This sort missed our check against the temperatures at which chlorosilanes and TiCl₄ begin to etch fluoride powders, which tests only an order. Over 17 cases, the energy of an atom's whole removal from one flat face in r²SCAN+rVV10 put 28 of 38 like pairs (74%) in the measured order, where the mark was 75% and chance gives 50%. Those cases rest on seven slabs, and no other ligand or sort of surface was tested. With two or more ligands on the atom, one search alone can miss a far lower form. "], "members": [{"member": "1", "note": "[surface] + Hhfac → [Co with 1 hfac] + HF. hfac is hexafluoroacetylacetonate. HSE06-D3(BJ), RPBE and rev-vdW-DF2 are less sure here.", "r²SCAN+rVV10": -0.91, "HSE06-D3(BJ)": -0.51, "rev-vdW-DF2": -0.66, "RPBE": 0.64}, {"member": "2", "note": "[Co with 1 hfac] + Hhfac → [Co with 2 hfac] + HF. With 2 hfac, a form with a ligand on a neighbouring atom may lie lower. hfac is hexafluoroacetylacetonate. HSE06-D3(BJ), RPBE and rev-vdW-DF2 are less sure here.", "r²SCAN+rVV10": 0.17, "HSE06-D3(BJ)": 0.49, "rev-vdW-DF2": 0.19, "RPBE": 1.5}], "agreement": {"margin": 0.03, "all methods but RPBE": {"on_each_member's_sign": {"agree": 2, "disagree": 0}, "on_each_pair's_order": {"agree": 1, "disagree": 0}}, "all methods": {"on_each_member's_sign": {"agree": 1, "disagree": 1}, "on_each_pair's_order": {"agree": 1, "disagree": 0}}, "HSE06-D3(BJ) against r²SCAN+rVV10": {"on_each_member's_sign": {"agree": 2, "disagree": 0}, "on_each_pair's_order": {"agree": 1, "disagree": 0}, "mean_difference": 0.36, "mean_absolute_difference_as_percent_of_the_mean_size": 66.7, "mean_absolute_difference_in_changes_between_members_as_percent_of_their_mean_size": 7.4}, "rev-vdW-DF2 against r²SCAN+rVV10": {"on_each_member's_sign": {"agree": 2, "disagree": 0}, "on_each_pair's_order": {"agree": 1, "disagree": 0}, "mean_difference": 0.135, "mean_absolute_difference_as_percent_of_the_mean_size": 25.0, "mean_absolute_difference_in_changes_between_members_as_percent_of_their_mean_size": 21.3}, "RPBE against r²SCAN+rVV10": {"on_each_member's_sign": {"agree": 1, "disagree": 1}, "on_each_pair's_order": {"agree": 1, "disagree": 0}, "mean_difference": 1.44, "mean_absolute_difference_as_percent_of_the_mean_size": 266.7, "mean_absolute_difference_in_changes_between_members_as_percent_of_their_mean_size": 20.4}}}, {"quantity": "the energy for the atom to leave with its ligands, in eV", "methods_and_checks": ["A model of a step in thermal atomic layer etching. Materials and reagents are varied systematically, so this pair needn't be a known or workable etch. Each value is the energy of its equation's right side less the left, so a large positive one is a very unfavourable step. What isn't in square brackets is a gas. Each gas is the one written molecule, though some would condense or form dimers, as those of Al and Ga do strongly. Plane-wave PAW DFT, with no zero-point terms. Learned potentials proposed the structures, r²SCAN+rVV10 converged them, and any other method is a single point on those. RPBE has no dispersion term, so can put a state that dispersion binds, as it does a large adsorbed molecule, far too high. This sort missed our check against the temperatures at which chlorosilanes and TiCl₄ begin to etch fluoride powders, which tests only an order. Over 17 cases, the energy of an atom's whole removal from one flat face in r²SCAN+rVV10 put 28 of 38 like pairs (74%) in the measured order, where the mark was 75% and chance gives 50%. Those cases rest on seven slabs, and no other ligand or sort of surface was tested. With two or more ligands on the atom, one search alone can miss a far lower form. "], "members": [{"member": "1", "note": "[Co with 1 hfac] → [vacancy] + CoF(hfac). In r²SCAN+rVV10 the vacancy can heal by 0.5 eV. HSE06-D3(BJ), RPBE and rev-vdW-DF2 are less sure here.", "r²SCAN+rVV10": 4.53, "HSE06-D3(BJ)": 3.94, "rev-vdW-DF2": 3.13, "RPBE": 0.69}, {"member": "2", "note": "[Co with 2 hfac] → [vacancy] + Co(hfac)₂. With 2 hfac, a form with a ligand on a neighbouring atom may lie lower. In r²SCAN+rVV10 another spin of Co(hfac)₂ lies within 0.3 eV, which the other methods didn't calculate and may prefer. In r²SCAN+rVV10 the vacancy can heal by 0.5 eV. HSE06-D3(BJ), RPBE and rev-vdW-DF2 are less sure here.", "r²SCAN+rVV10": 3.32, "HSE06-D3(BJ)": 2.4, "rev-vdW-DF2": 2.15, "RPBE": -1.46}], "agreement": {"margin": 0.03, "all methods but RPBE": {"on_each_member's_sign": {"agree": 2, "disagree": 0}, "on_each_pair's_order": {"agree": 1, "disagree": 0}}, "all methods": {"on_each_member's_sign": {"agree": 1, "disagree": 1}, "on_each_pair's_order": {"agree": 1, "disagree": 0}}, "HSE06-D3(BJ) against r²SCAN+rVV10": {"on_each_member's_sign": {"agree": 2, "disagree": 0}, "on_each_pair's_order": {"agree": 1, "disagree": 0}, "mean_difference": -0.755, "mean_absolute_difference_as_percent_of_the_mean_size": 19.2, "mean_absolute_difference_in_changes_between_members_as_percent_of_their_mean_size": 27.3}, "rev-vdW-DF2 against r²SCAN+rVV10": {"on_each_member's_sign": {"agree": 2, "disagree": 0}, "on_each_pair's_order": {"agree": 1, "disagree": 0}, "mean_difference": -1.29, "mean_absolute_difference_as_percent_of_the_mean_size": 32.7, "mean_absolute_difference_in_changes_between_members_as_percent_of_their_mean_size": 19.0}, "RPBE against r²SCAN+rVV10": {"on_each_member's_sign": {"agree": 1, "disagree": 1}, "on_each_pair's_order": {"agree": 1, "disagree": 0}, "mean_difference": -4.31, "mean_absolute_difference_as_percent_of_the_mean_size": 109.8, "mean_absolute_difference_in_changes_between_members_as_percent_of_their_mean_size": 77.7}}}, {"quantity": "the energy of the whole removal from this site, in eV", "methods_and_checks": ["A model of a step in thermal atomic layer etching. Materials and reagents are varied systematically, so this pair needn't be a known or workable etch. Each value is the energy of its equation's right side less the left, so a large positive one is a very unfavourable step. What isn't in square brackets is a gas. Each gas is the one written molecule, though some would condense or form dimers, as those of Al and Ga do strongly. Plane-wave PAW DFT, with no zero-point terms. Learned potentials proposed the structures, r²SCAN+rVV10 converged them, and any other method is a single point on those. RPBE has no dispersion term, so can put a state that dispersion binds, as it does a large adsorbed molecule, far too high. This sort missed our check against the temperatures at which chlorosilanes and TiCl₄ begin to etch fluoride powders, which tests only an order. Over 17 cases, the energy of an atom's whole removal from one flat face in r²SCAN+rVV10 put 28 of 38 like pairs (74%) in the measured order, where the mark was 75% and chance gives 50%. Those cases rest on seven slabs, and no other ligand or sort of surface was tested. With two or more ligands on the atom, one search alone can miss a far lower form. "], "members": [{"member": "1", "note": "[surface] + Hhfac → [vacancy] + CoF(hfac) + HF. In r²SCAN+rVV10 the vacancy can heal by 0.5 eV. HSE06-D3(BJ), RPBE and rev-vdW-DF2 are less sure here.", "r²SCAN+rVV10": 3.62, "HSE06-D3(BJ)": 3.43, "rev-vdW-DF2": 2.47, "RPBE": 1.33}, {"member": "2", "note": "[surface] + 2 Hhfac → [vacancy] + Co(hfac)₂ + 2 HF. In r²SCAN+rVV10 another spin of Co(hfac)₂ lies within 0.3 eV, which the other methods didn't calculate and may prefer. In r²SCAN+rVV10 the vacancy can heal by 0.5 eV. HSE06-D3(BJ), RPBE and rev-vdW-DF2 are less sure here.", "r²SCAN+rVV10": 2.58, "HSE06-D3(BJ)": 2.39, "rev-vdW-DF2": 1.68, "RPBE": 0.67}], "agreement": {"margin": 0.03, "all methods but RPBE": {"on_each_member's_sign": {"agree": 2, "disagree": 0}, "on_each_pair's_order": {"agree": 1, "disagree": 0}}, "all methods": {"on_each_member's_sign": {"agree": 2, "disagree": 0}, "on_each_pair's_order": {"agree": 1, "disagree": 0}}, "HSE06-D3(BJ) against r²SCAN+rVV10": {"on_each_member's_sign": {"agree": 2, "disagree": 0}, "on_each_pair's_order": {"agree": 1, "disagree": 0}, "mean_difference": -0.19, "mean_absolute_difference_as_percent_of_the_mean_size": 6.1, "mean_absolute_difference_in_changes_between_members_as_percent_of_their_mean_size": 0.0}, "rev-vdW-DF2 against r²SCAN+rVV10": {"on_each_member's_sign": {"agree": 2, "disagree": 0}, "on_each_pair's_order": {"agree": 1, "disagree": 0}, "mean_difference": -1.02, "mean_absolute_difference_as_percent_of_the_mean_size": 33.1, "mean_absolute_difference_in_changes_between_members_as_percent_of_their_mean_size": 24.0}, "RPBE against r²SCAN+rVV10": {"on_each_member's_sign": {"agree": 2, "disagree": 0}, "on_each_pair's_order": {"agree": 1, "disagree": 0}, "mean_difference": -2.1, "mean_absolute_difference_as_percent_of_the_mean_size": 67.7, "mean_absolute_difference_in_changes_between_members_as_percent_of_their_mean_size": 36.5}}}, {"quantity": "the energy of the whole removal from the bulk crystal, in eV", "methods_and_checks": ["A model of a step in thermal atomic layer etching. Materials and reagents are varied systematically, so this pair needn't be a known or workable etch. Each value is the energy of its equation's right side less the left, so a large positive one is a very unfavourable step. What isn't in square brackets is a gas. Each gas is the one written molecule, though some would condense or form dimers, as those of Al and Ga do strongly. Plane-wave PAW DFT, with no zero-point terms. Learned potentials proposed the structures, r²SCAN+rVV10 converged them, and any other method is a single point on those. RPBE has no dispersion term, so can put a state that dispersion binds, as it does a large adsorbed molecule, far too high. This sort missed our check against the temperatures at which chlorosilanes and TiCl₄ begin to etch fluoride powders, which tests only an order. Over 17 cases, the energy of an atom's whole removal from one flat face in r²SCAN+rVV10 put 28 of 38 like pairs (74%) in the measured order, where the mark was 75% and chance gives 50%. Those cases rest on seven slabs, and no other ligand or sort of surface was tested. With two or more ligands on the atom, one search alone can miss a far lower form. "], "members": [{"member": "1", "note": "[Co's share of the crystal] + Hhfac → CoF(hfac) + HF.", "r²SCAN+rVV10": 2.38, "HSE06-D3(BJ)": 2.29, "rev-vdW-DF2": 1.6, "RPBE": 0.89}, {"member": "2", "note": "[Co's share of the crystal] + 2 Hhfac → Co(hfac)₂ + 2 HF. In r²SCAN+rVV10 another spin of Co(hfac)₂ lies within 0.3 eV, which the other methods didn't calculate and may prefer.", "r²SCAN+rVV10": 1.34, "HSE06-D3(BJ)": 1.24, "rev-vdW-DF2": 0.81, "RPBE": 0.23}], "agreement": {"margin": 0.03, "all methods but RPBE": {"on_each_member's_sign": {"agree": 2, "disagree": 0}, "on_each_pair's_order": {"agree": 1, "disagree": 0}}, "all methods": {"on_each_member's_sign": {"agree": 2, "disagree": 0}, "on_each_pair's_order": {"agree": 1, "disagree": 0}}, "HSE06-D3(BJ) against r²SCAN+rVV10": {"on_each_member's_sign": {"agree": 2, "disagree": 0}, "on_each_pair's_order": {"agree": 1, "disagree": 0}, "mean_difference": -0.095, "mean_absolute_difference_as_percent_of_the_mean_size": 5.1, "mean_absolute_difference_in_changes_between_members_as_percent_of_their_mean_size": 1.0}, "rev-vdW-DF2 against r²SCAN+rVV10": {"on_each_member's_sign": {"agree": 2, "disagree": 0}, "on_each_pair's_order": {"agree": 1, "disagree": 0}, "mean_difference": -0.655, "mean_absolute_difference_as_percent_of_the_mean_size": 35.2, "mean_absolute_difference_in_changes_between_members_as_percent_of_their_mean_size": 24.0}, "RPBE against r²SCAN+rVV10": {"on_each_member's_sign": {"agree": 2, "disagree": 0}, "on_each_pair's_order": {"agree": 1, "disagree": 0}, "mean_difference": -1.3, "mean_absolute_difference_as_percent_of_the_mean_size": 69.9, "mean_absolute_difference_in_changes_between_members_as_percent_of_their_mean_size": 36.5}}}]}